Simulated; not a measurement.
{"formula": "YFeAl", "space_group": "Imma", "property": "relaxed structure and formation energy", "method": {"name": "r²SCAN", "program": "dft", "known_error": "On magnetic metals in our tests, it missed measured formation enthalpies by 0.08 eV per atom and volumes by 2% on average. Its competing phases and elements may have used any of our builds. Put on one zero, their energies agreed within 0.13 meV per atom in nine of ten, but about one magnetic run in fifty ended in another state."}, "notes": ["A learned potential took the relaxation's first steps, and DFT finished it. No distortion of lower symmetry was looked for, except any that an order of spins or orbitals brings, so the crystal may be unstable against one.", "The hull is built from a list of measured and predicted phases of these elements, in the same method. Most of those were relaxed by a learned potential and then loosely by DFT, which in a few left the potential's cell as it was.", "In our tests the cohesive energies of 22 transition metals missed by 0.4 eV per atom on average, and a compound carries its elements' errors in proportion.", "The states at the Fermi level are averaged over about 0.1 eV.", "The formation energy is relative to hcp Y (ferromagnetic in r²SCAN, unlike the real metal; the moments lower that metal by about 40 meV per Y atom), ferromagnetic bcc Fe and fcc Al.", "The relaxed crystal is itself among the listed phases, one from the Materials Project.", "r²SCAN puts the magnetic metals Cr, Fe and Co too low in energy beside many of their compounds, so one that has been made can seem unstable, most of all where that element is among its competing phases. In our tests, the formation energies of CoSb, Co₂P, Zr₂Co, HfCo₂, FeGe, FeSi and Cr₃Si lay about 0.1 to 0.2 eV per atom above measured ones, but those of Pt's alloys with Cr or Fe (CrPt₃, FePt, FePt₃ and Fe₃Pt) lay about as far below.", "r²SCAN can give a metal moments that are too large, or that the real one lacks, and can choose the wrong order."], "caution": "Some of these results are doubtful; see the notes after them.", "structure": {"cell": {"a": 5.379, "b": 5.496, "c": 7.578}, "sites": [["Y", "4e", 0, 0.25, 0.6218], ["Fe", "4c", 0.25, 0.25, 0.25], ["Al", "4a", 0, 0, 0]], "relaxed_in": "r²SCAN", "before_relaxation": {"source": "a calculated one from the Materials Project", "space_group": "Imma", "cell": {"a": 5.345, "b": 5.505, "c": 7.445}, "sites": [["Y", "4e", 0, 0.25, 0.6147], ["Fe", "4c", 0.25, 0.25, 0.25], ["Al", "4a", 0, 0, 0]]}}, "values": {"formation_energy_eV_per_atom": -0.269, "energy_above_hull_meV_per_atom": 50, "cohesive_energy_eV_per_atom": 4.4, "band_gap_eV": 0.0, "states_at_fermi_level_per_eV_per_atom": 0.55, "unenhanced_sommerfeld_coefficient_mJ_per_K2_per_mol_of_atoms": 1.29, "density_g_per_cm3": 5.09, "volume_Å3_per_atom": 18.67, "magnetic_order": "antiferromagnetic", "kind_of_order_is_decided_in_this_method": false, "net_moment_μB_per_formula_unit": 0.0, "dimensions_of_bonding": 3, "is_polar": false, "nearest_neighbours_Å": {"Fe–Fe": 2.69, "Fe–Al": 2.7, "Y–Fe": 3.12}, "neighbours": {"Y": "6 Fe (2 at 3.12 and 4 at 3.21 Å), 6 Al (4 at 3.16 and 2 at 3.18 Å) and 4 Y (2 at 3.31 and 2 at 3.32 Å)", "Fe": "2 Fe at 2.69 Å, 4 Al at 2.70 Å and 6 Y (2 at 3.12 and 4 at 3.21 Å) [icosahedron]", "Al": "4 Fe at 2.70 Å, 2 Al at 2.75 Å and 6 Y (4 at 3.16 and 2 at 3.18 Å) [icosahedron]"}, "lowest_mixture_of_other_formulas": [{"formula": "YAl", "space_group": "Pbcm", "share_of_atoms": 0.667, "formation_energy_eV_per_atom": -0.479, "structure_is_by_analogy": true}, {"formula": "Fe", "share_of_atoms": 0.333}], "energy_above_that_mixture_meV_per_atom": 50}, "measured": ["Measured on YFeAl (MgZn2 type, P63/mmc): saturation moment per atom 0.033 μB."], "notes_on_the_results": {"notes": ["Another structure of this formula, one from the Materials Project in space group Amm2, lies 18 meV per atom below the crystal. That structure has a formation energy of −0.287 eV per atom and 18.7 Å³ per atom, and is listed with 12 atoms in its primitive cell. On its own mesh of k-points, that structure's gap is zero in r²SCAN.", "The magnetic order is undecided, since the lowest states are too close to rank with confidence.", "In its magnetic order, a distortion strains the crystal by up to 0.3%, which is averaged out in the structure that is given."]}, "run_times": {"relaxation_and_ground_state": ["The learned potential PET-OMat, first guess at the structure, which DFT may not use (6 atoms): 8 s on 4 vCPUs (AMD EPYC).", "r²SCAN single point, 15 runs: from 4 s (6 atoms, 300 k-points, light settings) to 94 s (12 atoms, 192 k-points, spin-polarised, light settings) on 4 vCPUs, summing to 6.3 min.", "r²SCAN single point, 2 runs (spin-polarised): 11 s (24 atoms, 96 k-points, light settings) and 14 s (12 atoms, 500 k-points) on 16 vCPUs (AMD EPYC).", "r²SCAN single point (12 atoms, 160 k-points, spin-polarised, light settings): 3 s on one H100 GPU.", "r²SCAN relaxation, 3 runs (spin-polarised): from 22 s (6 atoms, 7×7×7 k-mesh, 7 steps) to 2.4 min (12 atoms, 200 k-points, 6 steps) on 4 vCPUs, summing to 4.1 min.", "r²SCAN single point with band energies (12 atoms, 500 k-points, bands at 242 k-points, spin-polarised): 2.2 min on 4 vCPUs (Intel Xeon 6975P-C).", "Together these used 58 vCPU-minutes and 3 s of an H100."]}}